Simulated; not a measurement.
{"formula": "Au5AlSn4", "space_group": "P-1", "property": "plasma frequency and Fermi velocity", "method": {"name": "r²SCAN", "program": "The DFT code and BoltzTraP2 26.3.1", "known_error": "In our tests on 28 metals, its plasma frequencies missed the measured ones by 13% in the median and were mostly too high, most of all in the magnets Fe and FeSn, at 1.7 and 2.6 times the measured."}, "notes": ["BoltzTraP2 interpolated the bands from 12286 irreducible k-points. The sums over the Fermi surface are at 300 K, without spin–orbit coupling. The plasma frequency is Drude's, unscreened. All electrons are taken to have one mean free path λ, which isn't calculated. Correlations that make electrons heavier are left out."], "caution": "The crystal's structure or ground state is in some doubt; see the notes after the results.", "values": {"plasma_frequency_eV": 6.76, "rms_fermi_velocity_1e5_m_per_s": 10.2, "resistivity_times_mean_free_path_1e-16_ohm_m2": 11.7, "lowest_plasma_frequency_eV": 6.44, "highest_plasma_frequency_eV": 7.05, "resistivity_times_mean_free_path_along_best_axis_1e-16_ohm_m2": 10.8, "resistivity_times_mean_free_path_along_worst_axis_1e-16_ohm_m2": 12.7}, "structure": {"cell": {"a": 5.55, "b": 6.196, "c": 7.122, "alpha": 86.33, "beta": 113.71, "gamma": 105.35}, "sites": [["Au", "1a", 0, 0, 0], ["Au", "2i", 0.1767, 0.8557, 0.6093], ["Au", "2i", 0.393, 0.6566, 0.1958], ["Al", "1d", 0.5, 0, 0], ["Sn", "2i", 0.1308, 0.4259, 0.7979], ["Sn", "2i", 0.3488, 0.2313, 0.3715]], "relaxed_in": "r²SCAN", "starting_structure": "a calculated one from the Alexandria database"}, "ground_state": {"method": "r²SCAN", "program": "dft", "energy_above_hull_meV_per_atom": 76, "magnetic_order": "none"}, "notes_on_the_results": {"notes": ["The plasma frequency is 7.05 eV at 24° from [110], 6.78 at 23° from [1−10] and 6.44 at 9° from c, with a root mean square of 6.76. On their own k-mesh, these sums have 0.36 states per eV and atom at the Fermi level.", "The resistivity times λ is 10.8 × 10⁻¹⁶ Ω m² at 14° from the normal to the ac plane, 11.7 at 26° from the normal to the bc plane and 12.7 at 12° from c, with a harmonic mean of 11.7.", "The remaining notes are on the crystal's structure and ground state.", "The crystal's relaxation moved far from the starting structure."]}, "run_times": {"this_property": ["r²SCAN single point with band energies, 23 runs (10 atoms, 245 k-points): from 25 s (bands at 211 k-points) to 62 s (bands at 1,117 k-points) on 16 vCPUs, summing to 13 min.", "BoltzTraP2, band interpolation and Boltzmann transport, 3 runs (10 atoms, 7 bands): from 19 s (527 irreducible k-points) to 20 s (211 irreducible k-points) on 4 vCPUs (AMD EPYC), summing to 58 s.", "BoltzTraP2, band interpolation and Boltzmann transport, 2 runs (10 atoms, 7 bands): 46 s (4,501 irreducible k-points) and 6.4 min (12,286 irreducible k-points) on 32 vCPUs.", "Together these used 7.4 vCPU-hours."]}}